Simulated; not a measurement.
{"formula": "AgBr", "space_group": "Fm-3m", "property": "elastic stiffness", "method": {"name": "r²SCAN, from the stresses under strains of about 1% with the atoms relaxed, at 0 K", "program": "dft", "known_error": "In our tests of r²SCAN on semiconductors and insulators without moments, the bulk modulus was typically 6% from the measured one (167 crystals), and the shear modulus 4%, mostly too high (57)."}, "notes": ["The constants are the independent ones, in Voigt's notation.", "The first three moduli are a polycrystal's, as Hill's means of Reuss's and Voigt's bounds, and they give the sound speeds and the Debye temperature. The hydrostatic bulk modulus is a single crystal's, in the limit of zero pressure. The minimum conductivity is Cahill's estimate of what vibrations alone would carry in the same solid fully disordered, at high temperature, and isn't the crystal's.", "An elastically stable crystal can still have unstable vibrations.", "The remaining notes are on the crystal's structure and ground state.", "r²SCAN puts Cu's and Ag's filled d levels too high, so such a compound's gap is typically 1 to 2 eV too narrow, and can close."], "values": {"bulk_modulus_GPa": 45.5, "shear_modulus_GPa": 10.1, "young_modulus_GPa": 28.3, "poisson_ratio": 0.4, "elastically_stable": true, "elastic_constants_GPa": {"C11": 66.4, "C12": 35.0, "C44": 7.5}, "density_g_per_cm3": 6.44, "hydrostatic_bulk_modulus_GPa": 45.5, "bulk_modulus_bounds_GPa": [45.5, 45.5], "shear_modulus_bounds_GPa": [9.5, 10.8], "universal_anisotropy_index": 0.7, "bulk_over_shear_modulus": 4.5, "young_moduli_along_x_y_z_GPa": [42.2, 42.2, 42.2], "linear_compressibilities_along_x_y_z_per_TPa": [7.33, 7.33, 7.33], "longitudinal_sound_speed_km_per_s": 3.03, "transverse_sound_speed_km_per_s": 1.25, "mean_sound_speed_km_per_s": 1.42, "debye_temperature_K": 146, "minimum_lattice_thermal_conductivity_W_per_m_K": 0.37}, "measured": ["The measured bulk modulus is 40.5 GPa, at 300 K (quoted by Jochym and Parlinski, arXiv:1301.6254, 2013).", "The measured elastic constants are C₁₁ = 56.1 GPa, C₁₂ = 32.7 GPa and C₄₄ = 7.2 GPa, at 300 K (quoted by Jochym and Parlinski, arXiv:1301.6254, 2013).", "Crystals usually soften as they warm, so a modulus that is measured at room temperature tends to lie below the true one at 0 K.", "Measured: C11 56.3 GPa (bromyrite, single crystal, 299 K).", "Measured: C11 56.1 GPa (300 K).", "Measured: C11 56.3 GPa (rock-salt, single crystal, 300 K).", "Measured: C12 32.7 GPa (300 K).", "Measured: C12 32.7 GPa (NaCl type, single crystal, 300 K).", "Measured: C12 33 GPa (rock-salt, single crystal, 300 K).", "Measured: C44 7.2 GPa (rock-salt, single crystal, 300 K).", "Measured: C44 7.2 GPa (bromyrite, single crystal, 299 K).", "Measured: C44 7.25 GPa (cubic, single crystal, 298 K).", "Measured: Debye temperature 140 K (calorimetric).", "Measured: Debye temperature 144 K (298 K, calorimetric, room temperature fit).", "Measured: Debye temperature 140 K (calorimetric, Debye fit near T = 0.3 theta).", "Measured: Poisson's ratio 0.399 (rock salt, single crystal, 300 K, Hill average of measured single-crystal constants, ultrasonic pulse).", "Measured: Poisson's ratio 0.401 (isotropic-solid value).", "Measured: Young's modulus 24.7 GPa.", "Measured: Young's modulus 25.3 GPa.", "Measured: bulk modulus 40.6 GPa (rock salt, 298 K, adiabatic, ultrasonic pulse).", "Measured: bulk modulus 40.8 GPa (single crystal, 298 K, from single-crystal elastic constants).", "Measured: bulk modulus 40.5 GPa (rock salt, single crystal, 300 K, adiabatic, from single-crystal elastic constants, ultrasonic pulse).", "Measured: density 6.47 g/cm³ (single crystal, 293 K).", "Measured: density 6.44 g/cm³ (cubic).", "Measured: density 6.47 g/cm³ (face centered cubic).", "Measured: longitudinal speed of sound 3.06 km/s (low temperature, LA phonon velocity near zone centre).", "Measured: longitudinal speed of sound 2.9 km/s.", "Measured: shear modulus 9 GPa (rocksalt).", "Measured: shear modulus 8.8 GPa."], "structure": {"cell": {"a": 5.785}, "sites": [["Ag", "4a", 0, 0, 0], ["Br", "4b", 0.5, 0.5, 0.5]], "relaxed_in": "r²SCAN", "starting_structure": "a calculated one from the Materials Project"}, "ground_state": {"method": "r²SCAN", "program": "dft", "energy_above_hull_meV_per_atom": 0, "magnetic_order": "none"}, "notes_on_the_results": {"notes": ["The remaining notes are on the crystal's structure and ground state.", "The crystal's relaxation began in space group P2_1/m with 4 atoms in the primitive cell, and ended within 0.03 Å of the higher symmetry of space group Fm-3m."]}, "run_times": {"this_property": ["r²SCAN relaxation in a fixed cell for the elastic constants, 2 runs (2 atoms, 7×7×7 k-mesh, 1 step): 5 to 6 s each on 4 vCPUs (AMD EPYC)."]}}